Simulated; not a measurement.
{"formula": "BiCdO2F", "space_group": "P2_1/m", "property": "relaxed structure and formation energy", "method": {"name": "r²SCAN+rVV10", "program": "dft", "known_error": "On layered crystals in our tests, it missed measured formation enthalpies by 0.08 eV per atom and volumes by 1.9% on average. Its competing phases and elements may have used any of our builds. Put on one zero, their energies agreed within 0.13 meV per atom in nine of ten, but about one magnetic run in fifty ended in another state."}, "notes": ["The values with spin–orbit coupling rest on a further run, with no atom moved. All the others leave it out. In our tests on four compounds of Pb, formation energies lay 0.12 eV per atom below measured enthalpies on average without the coupling, and 0.03 below with it.", "The hull is built from a list of measured and predicted phases of these elements, in the same method. Most of those were relaxed by a learned potential and then loosely by DFT, which in a few left the potential's cell as it was.", "Without spin–orbit coupling, which lowers free atoms of Tl, Pb, Bi and Po, the cohesive energy is too high.", "A label such as O1 counts that element's sites, in the structure's order.", "Our list of phases has no other structure of this formula, so none was compared.", "Without spin–orbit coupling, a wide gap in r²SCAN+rVV10 of an oxide of Bi is typically within about 10% of the measured edge of absorption."], "values": {"formation_energy_eV_per_atom": -1.687, "energy_above_hull_meV_per_atom": 46, "cohesive_energy_eV_per_atom": 3.78, "band_gap_eV": 3.12, "gap_is_direct": false, "least_direct_gap_eV": 3.2, "density_g_per_cm3": 7.8, "volume_Å3_per_atom": 15.85, "magnetic_order": "none", "formation_energy_with_spin_orbit_eV_per_atom": -1.606, "band_gap_with_spin_orbit_eV": 3.05, "least_direct_gap_with_spin_orbit_eV": 3.12, "dimensions_of_bonding": 2, "is_polar": false, "nearest_neighbours_Å": {"Bi–O": 2.07, "Cd–F": 2.15}, "neighbours": {"Bi": "4 O (1 at 2.07, 1 at 2.19 and 2 at 2.26 Å) and 2 F at 2.83 Å", "Cd": "1 F at 2.15 Å and 4 O (2 at 2.21, 1 at 2.27 and 1 at 2.46 Å)", "O1": "3 Bi (1 at 2.19 and 2 at 2.26 Å) and 1 Cd at 2.46 Å", "O2": "1 Bi at 2.07 Å and 3 Cd (2 at 2.21 and 1 at 2.27 Å)", "F": "1 Cd at 2.15 Å and 2 Bi at 2.83 Å"}, "shortest_distances_of_other_pairs_Å": {"Cd–Cd": 3.27, "Bi–Cd": 3.48, "Bi–Bi": 3.64}, "lowest_mixture_of_other_formulas": [{"formula": "BiOF", "space_group": "P4/nmm", "share_of_atoms": 0.6, "formation_energy_eV_per_atom": -2.012, "structure_is_from": "the Materials Project"}, {"formula": "CdO", "space_group": "Fm-3m", "share_of_atoms": 0.4, "formation_energy_eV_per_atom": -1.313, "structure_is_from": "the Materials Project"}], "energy_above_that_mixture_meV_per_atom": 46}, "structure": {"cell": {"a": 5.153, "b": 4.095, "c": 7.531, "beta": 94.25}, "sites": [["Bi", "2e", 0.2182, 0.25, 0.3783], ["Cd", "2e", 0.1846, 0.25, 0.8962], ["O", "2e", 0.9597, 0.25, 0.597], ["O", "2e", 0.9706, 0.25, 0.1484], ["F", "2e", 0.5851, 0.25, 0.8347]], "relaxed_in": "r²SCAN+rVV10", "before_relaxation": {"source": "a calculated one from the Open Quantum Materials Database", "space_group": "P2_1/m", "cell": {"a": 5.284, "b": 4.141, "c": 7.395, "beta": 98.3}, "sites": [["Bi", "2e", 0.2243, 0.25, 0.3953], ["Cd", "2e", 0.1825, 0.25, 0.8991], ["O", "2e", 0.9459, 0.25, 0.5905], ["O", "2e", 0.9781, 0.25, 0.1456], ["F", "2e", 0.5519, 0.25, 0.8022]]}}, "notes_on_the_results": {"notes": ["DFT reaches this structure both by itself and after a learned potential has taken the relaxation's first steps. No distortion of lower symmetry was looked for, except any that an order of spins or orbitals brings, so the crystal may be unstable against one.", "Through its 4 O and 2 F, Bi shares edges with 4 Bi and 2 Cd, and corners with 4 Cd. Through its 4 O and 1 F, Cd shares edges with 2 Bi and 2 Cd, and corners with 4 Bi and 2 Cd (Cd–O–Cd 135°).", "The strongest bonds, judged by their lengths, form layers, and the shortest contact between those is O–F at 2.73 Å. The longer bonds between the layers, of which the shortest is Bi–F at 2.83 Å, would make it count as three-dimensional if all were about 0.1 Å shorter, so calling it layered says little about how firmly the layers hold.", "The formation energy is relative to rhombohedral Bi, hcp Cd, O₂ molecules and F₂ molecules.", "No moments survive from a start with parallel spins.", "The band gap is indirect, from Γ to a point near k = (0.1, 0, −0.29). At their nearest, the two edges' k-points lie 0.27 Å⁻¹ apart. The least direct gap lies at a point near k = (0.1, 0, −0.21). Here k is in the reciprocal axes of the conventional cell."]}, "run_times": {"relaxation_and_ground_state": ["The learned potential PET-MAD, first guess at the structure, which DFT may not use (10 atoms): 13 s on 4 vCPUs (Intel Xeon).", "r²SCAN+rVV10 single point, 3 runs (10 atoms): from 8 s (36 k-points) to 14 s (60 k-points, spin-polarised) on 4 vCPUs (Intel Xeon), summing to 35 s.", "r²SCAN+rVV10 relaxation, 2 runs (10 atoms): 13 s (60 k-points, 9 steps) and 13 s (252 k-points, 2 steps) on 16 vCPUs (Intel Xeon).", "r²SCAN+rVV10 relaxation, 2 runs (10 atoms, 36 k-points): 14 s (3 steps) and 24 s (8 steps) on 4 vCPUs (Intel Xeon).", "r²SCAN+rVV10 single point with band energies (10 atoms, 60 k-points, bands at 125 k-points): 9 s on 16 vCPUs (Intel Xeon).", "r²SCAN+rVV10 single point with band energies, 2 runs (10 atoms, 60 k-points): 10 s (bands at 17 k-points) and 13 s (bands at 22 k-points) on 4 vCPUs (Intel Xeon).", "r²SCAN+rVV10+SOC single point with band energies (10 atoms, 36 k-points, bands at 13 k-points): 9 s on 16 vCPUs (Intel Xeon).", "Together these used 19 vCPU-minutes."]}}